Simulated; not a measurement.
{"formula": "Bi4FeS7", "space_group": "C2/m", "property": "infrared spectrum", "method": {"name": "r²SCAN, from the harmonic vibrations at Γ and the Born charges, with those charges from Berry phases, and with the electronic permittivity in PBEsol+U (U = 3.5 eV on Fe)", "program": "dft", "known_error": "In our tests of r²SCAN on 200 measured infrared and Raman lines of 41 crystals, half of the frequencies were within 1.6% and nine in ten within 7%, soft ones worst, but no intensity was compared with a measurement; none of those tests was on a magnet."}, "notes": ["By symmetry, the optical modes are 10Ag + 5Bg, seen in Raman spectra alone; and 6Au + 12Bu, seen in infrared spectra alone.", "Only a few kinds of bond are examined in naming a mode's motion, so it may also stretch others.", "The lines are at their harmonic, transverse frequencies. Stability away from Γ wasn't calculated. Intensities are areas, averaged over directions and for a mole of the formula as it's written. A relative one has the largest as 100, and is null where symmetry forbids the line. Brackets give the direction of the field that is absorbed. Only the main shares of the kinetic energy are given.", "The remaining notes are on the crystal's structure and ground state.", "r²SCAN's large moments can open a gap in a chalcogenide or pnictide of Fe, Co or Ni that is really a metal, as FeSe is, though a real gap may also be over twice as wide.", "r²SCAN can choose the wrong magnetic order, or give one to a crystal that really has none."], "caution": "Some of these results are doubtful; see the notes after them.", "structure": {"cell": {"a": 12.75, "b": 3.985, "c": 11.936, "beta": 104.33}, "sites": [["Bi", "4i", 0.1202, 0, 0.4233], ["Bi", "4i", 0.3175, 0, 0.1563], ["Fe", "2a", 0, 0, 0], ["S", "2d", 0, 0.5, 0.5], ["S", "4i", 0.0306, 0, 0.8103], ["S", "4i", 0.2535, 0, 0.6395], ["S", "4i", 0.3534, 0, 0.9505]], "relaxed_in": "r²SCAN", "starting_structure": "a measured one from the Crystallography Open Database"}, "values": {"infrared_active_lines": 18, "strongest_line_cm-1": null}, "ground_state": {"method": "r²SCAN", "program": "dft", "energy_above_hull_meV_per_atom": 31, "magnetic_order": "antiferromagnetic"}, "notes_on_the_results": {"notes": ["HSE06 gave no electronic permittivity. The response to a field didn't converge with the k-points of our usual mesh, and no finer one was run. So PBEsol stood in for HSE06, with a U of 3.5 eV on Fe. In our tests PBEsol+U's value was 8 to 34% above HSE06's in seven magnets, and 81% in one with a narrow gap, so it doesn't compare well with another crystal's in HSE06. The response to a field didn't converge with the k-points of our usual mesh, and a run on a finer one gave no result. The DFT code puts the error of ε∞ at 1.5. So the spectrum's numbers are only as calculated, and none but the number of lines counts as a value.", "The Born charges, as means over directions and each element's atoms, are 5.30 for Bi, 2.76 for Fe and −3.42 for S. A line's dipole needn't follow from the mean Born charges, since their principal values run from 3.93 to 7.06 for Bi, from 1.51 to 4.10 for Fe and from −6.48 to −1.13 for S.", "The lowest frequency is too near zero to tell whether the crystal would distort, since for such a vibration a real one under 20 cm⁻¹ can't be told from an imaginary one.", "The polar mode at 15 cm⁻¹ is so soft that a small error in the forces would move it far.", "The highest longitudinal wave lies at 317 cm⁻¹.", "Spin–orbit coupling closes the gap in r²SCAN, so these values, which leave it out, may be far off."]}, "run_times": {"this_property": ["r²SCAN finite-difference Γ-point phonons with their ground state, 2 runs (24 atoms, spin-polarised): 30 min (40 k-points) and 2.2 h (180 k-points) on 16 vCPUs (AMD EPYC).", "r²SCAN single point with Berry-phase polarisation, 25 runs (24 atoms, 300 k-points, spin-polarised): 8.0 to 21 min each on 32 vCPUs (AMD EPYC), summing to 5.9 h.", "HSE06 single point (24 atoms, 20 k-points, spin-polarised): 1.8 min on 16 vCPUs (AMD EPYC).", "HSE06 DFPT permittivity and Born charges with their ground state (24 atoms, 20 k-points, spin-polarised): 2.6 h on 32 vCPUs (AMD EPYC).", "PBEsol+U single point, 4 runs (24 atoms, spin-polarised): from 12 s (15 k-points, light settings) to 64 s (20 k-points) on 4 vCPUs (AMD EPYC), summing to 2.4 min.", "PBEsol+U single point (24 atoms, 80 k-points, spin-polarised): 27 s on 16 vCPUs (AMD EPYC).", "PBEsol+U search for the lowest filling of the orbitals, 2 runs (24 atoms, 10 k-points, spin-polarised, light settings): 24 s to 3.5 min each on 4 vCPUs (AMD EPYC).", "PBEsol+U single point with band energies, 3 runs (24 atoms, 80 k-points, spin-polarised): from 20 s (bands at 15 k-points) to 37 s (bands at 63 k-points) on 16 vCPUs (AMD EPYC), summing to 81 s.", "PBEsol+U DFPT permittivity and Born charges with their ground state (24 atoms, 40 k-points, 160-point k-mesh for the field's response in a reduced basis, spin-polarised): 9.1 min on 32 vCPUs (AMD EPYC).", "PBEsol+U DFPT permittivity and Born charges with their ground state, out of memory (24 atoms, 180 k-points, spin-polarised): 2.5 h on 32 vCPUs (Intel Xeon).", "Together these used 401 vCPU-hours."]}}